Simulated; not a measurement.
{"film": "amorphous In–Sn–Zn oxide (In:Sn:Zn = 3:1:2)", "defect": "an oxygen vacancy", "series": "Oxygen vacancies in amorphous In–Sn–Zn oxide (In:Sn:Zn = 3:1:2), from site to site", "method": "Plane-wave PAW DFT in our DFT code, at the one k-point (¼, ¼, ¼) and at the film's own fixed lattice. r²SCAN found the structures, with the middle of a smooth cutoff at 330 eV in the searches and then at 540 eV. HSE06, DD-PBE0 and HISS are single points at those structures, at 510 eV. DD-PBE0 has 1/ε∞ = 0.251 of exact exchange, by the film's calculated ε∞, and HISS is a double range-separated hybrid. An even number of electrons was relaxed without spin, and then tested for a lower magnetic state in r²SCAN, but in the hybrids only at saddles with a narrow gap. \"HSE06, relaxed\" is no single point, but has each structure converged again in HSE06. At each charge DFT relaxed starting structures about the site, and for a full shell that stayed there a learned potential proposed more. The lowest form at the site was taken, which needn't be the lowest in the cell. Where hops were searched, it then settled, step by step, into any lower minimum that it reaches with its electrons kept, either over less than 0.2 eV or, if that minimum is no hop away, by a way no higher than its lowest hop. Values are for the settled form unless they say otherwise. A vacancy lies at that O site of the perfect film which is left over when all O are matched to those by the least movement, so it can move while trapped electrons stay on some of the same metals. An ionised one often settles at another site, and its main level then includes that move. Annealing, which wasn't done, would let an ionised one find lower sites and the glass close up further about it, and so raise its levels. Where no other start held two electrons, some moved metals or an O by 1 to 3 Å to make room for them, and how fast such a form arises is unknown. A formation energy has the Fermi level at the conduction edge, counts O from ½O₂ and H from ½H₂ at rest, and has Kumagai and Oba's correction for a charge's images. A level (q/q′) is the Fermi level at which those charges tie. Levels are counted from the same method's conduction edge in the perfect cell, with its atoms at rest, so a negative one is in the gap and a positive one in the band. That edge is at Γ, from a 2×2×2 mesh. Electrons that spread over more than a quarter of the atoms are the band's, and give no value. Atoms' shares and charges, lengths and harmonic wavenumbers are r²SCAN's. A free energy adds the ideal gas and three modes for each atom that comes or goes, and no other change in the film's vibrations or edges. To see whether the glass itself had relaxed, each full shell's form was undone, with any missing O put back in the best of up to 25 holes. A form one hop away wasn't, and may include such a gain. It's the end of one of the lowest few hops, and others may end lower. A metal counts as bonded to O and to H within 2.65 and 2.45 Å for In, 2.6 and 2.35 Å for Sn and 2.5 and 2.25 Å for Zn. A bond to O is broken or made if it passes that by 0.15 Å on both sides. Coordinates are in Å from the O, the vacant site, the H or the middle of two H.", "film's_making": "The film is modelled by 6 cubic and periodic cells of 145 atoms, with no surface and no hydrogen of their own. They're fully oxidised (In at +3, Sn at +4, Zn at +2), so no cation dopes them, and they have no carriers. A learned potential cooled each from a melt, at 30 K/ps from 1,900 to 700 K, at no pressure. Its cations began mixed at random, and cells so small can't show whether they would separate. r²SCAN relaxed the cells to zero pressure, though a cube keeps a shear stress, mostly of 1 to 2 GPa, and aged them: it put a vacancy (neutral, and +2) or a proton at each O, or a hydride beside each metal atom, relaxed, undid that and relaxed again, and kept forms that were over 0.04 eV lower with no O–O or metal–metal bond. A wider search can still find lower ones. A sputtered or ALD film isn't made so, and its structure may differ.", "known_errors": "A random sample of defects was repeated, across some tens of amorphous oxides of In or Sn with various other cations. At the same structures, 34 r²SCAN levels differed in VASP by 0.03 eV, and 70 formation energies by 0.05 (root mean squares; 2 and 4% of the gap). From each method's conduction edge, 136 levels lay on average 0.53 eV higher in r²SCAN than in the RPA with G₀W₀'s edge, and 0.38 higher in HSE06 (20 and 14% of G₀W₀'s gap). DD-PBE0's and HISS's differed from the RPA's by 2 and 4% of it (root mean squares), though their gaps are 19 and 23% wider. None of those was a one-electron level, or that of a hydroxyl's own search. The following tests are of the same methods in amorphous In–Ga–Zn oxides, and not in this film. At 34 sites r²SCAN's search was repeated with twice the effort and another seed. Of their 60 forms, 49 kept their energy within 0.05 eV. Seven came out lower, by up to 0.4 eV (about 30% of r²SCAN's gap), and four higher, by up to 0.75. Forms in five compositions were relaxed again in cells eight times as large, in r²SCAN at the lower cutoff and with no new search. Some bare vacancies then gave their electrons to the band, and fell by 0.4 to 1.5 eV (30% of r²SCAN's gap or more), so the small cell can hold forms that a film wouldn't. They were all three neutral ones whose filled level lay within 0.3 eV of the conduction edge, three of 13 from there to 0.7, and seven of nine at +1 within 0.6, but none of 13 deeper forms. With electrons kept at the defect, 39 levels moved by 0.05 eV (root mean square; 4% of that gap), and 81 formation energies by 0.06, but 20 others, in which more than five atoms move over 0.5 Å, by 0.18 (15%). Where the ionised vacancy barely stays at its site, how far it settles depends on the search. ", "lab_check": "Nothing that this method gives for defects in this film has been checked against measurements. Against six measured amorphous oxides with Sn or Mg, HSE06's gaps were on average 31% too narrow, and HISS's and DD-PBE0's 12 and 15% off (root mean squares). What follows is of the same method in oxides of In, Ga and Zn alone. We found no measured thermodynamic level or formation energy of this defect in an amorphous film, so those and their trends with composition are unchecked. In crystalline ZnO, each method makes the vacancy deep, with no stable +1 charge, as is observed. Its filled level's depth there was 32% (1.0 eV) less than its absorption peak's energy in HSE06, which misses our bar of 0.8 eV, and 9 to 11% less in DD-PBE0 and HISS. With no bar set, 53 neutral vacancies' filled levels in amorphous InGaZnO₄ were compared with the mean optical depths of states in two sorts of transistor, which were put down to vacancies only by comparison with DFT. On average HSE06's were 17 and 31% too shallow, DD-PBE0's 36 and 13% too deep, and HISS's within 15%. HSE06's gap of amorphous InGaZnO₄ is 21% under measured ones, and DD-PBE0's and HISS's are 8 to 9% over.", "cell": {"atoms": "In30 Sn10 Zn20 O85", "side_Å": 12.26, "film's_density_g/cm³": 6.55}, "site": "cell 1, site 70 (In3Zn), an O that was chosen at random, apart from its cell's others, but its defect then led to a lower form of the cell, in which it needn't be a typical one", "that_O_in_the_perfect_film": {"its_metals_(and_how_many_O_each_has)": "Zn at 2.08 Å (5 O), In at 2.08 Å (6 O), In at 2.13 Å (5 O), In at 2.28 Å (6 O)", "Bader_charge_e": -1.27, "electron's_potential_energy_over_the_mean_at_O_eV": 0.51, "atoms_within_3.5_Å_xyz": "O 0.00 0.00 0.00; Zn -0.12 0.11 2.07; In -1.23 -0.89 -1.42; In 1.84 -0.94 -0.50; In 0.12 2.22 -0.50; O -0.12 2.04 1.66; O 0.78 -1.11 -2.30; O -1.93 -0.59 2.03; O 1.81 1.69 -1.46; O 1.60 -0.65 2.45; O -0.99 1.06 -2.68; O -1.25 -2.89 -0.48; O 1.83 -2.74 0.54; O -3.26 0.05 -0.99; O -1.88 2.82 -0.34"}, "cell's_gap_eV": {"r²SCAN": 0.95, "HSE06": 2.03, "DD-PBE0": 2.72, "HISS": 2.91, "HSE06, relaxed": 2.15}, "calculated_static_permittivity_in_the_correction": 14.7, "charges": [{"charge": "+2", "starting_structures": "29, of which 1 went to another place or bonding", "film's_change": {"furthest_move": "O by 1.26 Å", "move_over_0.5_Å": "1 O", "bonds_broken": "1 In–O", "bonds_made": "2 In–O"}, "atoms_within_3.5_Å_xyz": "O -1.22 -0.71 0.99; In -1.35 -0.93 -1.16; Zn -0.04 0.16 2.29; In 2.03 -0.98 -0.52; O 0.61 -1.10 -2.03; O -0.06 1.94 1.46; O 1.71 1.39 -1.21; In 0.12 2.52 -0.67; O -0.97 1.07 -2.50; O 1.70 -0.62 2.31; O -1.26 -3.05 -0.51; O 1.85 -2.74 0.53; O -3.29 0.11 -0.95", "formation_energy_eV": {"r²SCAN": 2.0, "HSE06": 2.19, "DD-PBE0": 2.82, "HISS": 3.31, "HSE06, relaxed": 2.27}, "of_which_the_images'_correction_in_r²SCAN_eV": 0.41}, {"charge": "+1", "starting_structures": "2, of which 2 gave electrons to the conduction band", "no_form": "r²SCAN found none here, and the hybrids weren't tried."}, {"charge": "0", "starting_structures": "36, of which 20 gave electrons to the conduction band", "trapped_electrons": {"of_the_highest_filled_level": "In with 3 O has 24% (and gains 0.82 e), In with 4 O has 10% (and gains 0.33 e)", "closest_of_those_metals": "In–In at 2.90 Å, against 3.20 in the perfect film"}, "film's_change": {"furthest_move": "O by 1.72 Å", "move_over_0.5_Å": "5 O, 2 In and 1 Zn", "bonds_broken": "7 In–O and 1 Zn–O", "bonds_made": "6 In–O, 1 Sn–O and 1 Zn–O"}, "atoms_within_3.5_Å_xyz": "In -1.25 -0.67 -0.35; In 1.64 -0.83 -0.49; O -0.18 1.70 1.44; Zn -0.08 0.08 2.49; O 1.73 1.37 -1.29; O -1.77 -0.78 1.82; In 0.14 2.53 -0.84; O 1.65 -0.70 2.25; O -1.36 -2.93 -0.37; O -3.14 0.17 -0.93; O -0.77 1.49 -2.85; O 1.84 -2.79 0.37; O 1.81 -1.34 -2.56", "trapped_electrons'_Kohn–Sham_level_eV": {"r²SCAN": -0.86, "HSE06": -1.47, "DD-PBE0": -2.14, "HISS": -2.05, "HSE06, relaxed": -1.53}, "formation_energy_eV": {"r²SCAN": 2.82, "HSE06": 2.73, "DD-PBE0": 2.75, "HISS": 3.4, "HSE06, relaxed": 2.72}}], "level_(+2/0)_from_the_conduction_edge_eV": {"r²SCAN": 0.41, "HSE06": 0.27, "DD-PBE0": -0.03, "HISS": 0.05, "HSE06, relaxed": 0.22}, "stable_charge_at_the_conduction_edge,_before_any_hop": {"r²SCAN": "+2", "HSE06": "+2", "DD-PBE0": "0", "HISS": "+2", "HSE06, relaxed": "+2"}, "those_methods_agree_on_it": false, "notes": ["Adding this defect and undoing it lowered the cell by 0.41 eV in r²SCAN, so the search began again from the lower cell, in which the chosen O may have moved, and all values are counted from that.", "At charge 0, the film doesn't go back once the defect is undone, but in r²SCAN stays 0.10 eV over where it began."], "note_on_the_runs": "A run of rough relaxations has up to four, with the time of all and the steps of the longest.", "run_times": ["rough r²SCAN relaxations of a search, in our DFT code, 99 runs (144 to 145 atoms): 43 to 4,256 s each on 4 vCPUs (AMD EPYC, Intel Xeon).", "relaxations with a learned potential, and not DFT, 6 runs (144 atoms): 5 to 8 s each on one shared H100.", "r²SCAN relaxation and single point, in our DFT code, 6 runs (144 to 145 atoms): 125 to 313 s each on 8 vCPUs (AMD EPYC, Intel Xeon).", "single points in HSE06, DD-PBE0, HISS, with the search for lower states, in our DFT code, 3 runs (144 to 145 atoms): 38 to 45 s each on one H100.", "HSE06 relaxation and single point, in our DFT code, 3 runs (144 to 145 atoms): 22 to 27 s each on one H100.", "the molecule O₂ in each method, in our DFT code (2 atoms): 559 s on 8 vCPUs (Intel Xeon).", "r²SCAN force constants by finite differences, in our DFT code (145 atoms): 305 s on 8 vCPUs (Intel Xeon).", "single points in r²SCAN, HSE06, DD-PBE0, HISS, with the search for lower states, in our DFT code (145 atoms): 101 s on one H100.", "single points in HSE06, with the search for lower states, in our DFT code (145 atoms): 35 s on one H100."]}